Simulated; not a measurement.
{"formula": "PrNi2As2", "space_group": "I4/mmm", "property": "electric field gradients and quadrupole couplings", "method": {"name": "r²SCAN", "program": "our DFT code", "known_error": "In our tests on 74 crystals, 83 quadrupole couplings of various elements lay typically 10% from the measured ones, and within 25% four times in five, though small ones can be far off."}, "notes": ["The gradients are for atoms at rest. Vzz is the tensor's principal value of largest size. A coupling is the size of eQVzz/h, for the isotope's tabulated quadrupole moment Q (Stone, IAEA, INDC(NDS)-0833, 2021).", "The gradient at Ni is less sure than the known error says. In our repeats of gradients over 0.3 × 10²¹ V/m² that passed our other checks, our DFT code's and VASP's sizes differed by over a quarter at 17 of 48 sites of Ni and 12 of 44 of Ir, against 4% of all others.", "In our tests on five metals of lanthanides with 4f in the core, each relaxed in both codes, our DFT code's and VASP's gradients at atoms other than the lanthanide and Pt differed by up to a quarter, and small ones and their asymmetries by more.", "Any hyperfine field from the 4f moments of Pr is left out.", "The remaining notes are on the crystal's structure and ground state.", "A real form can lie above another if it is made at high pressure or temperature. DFT can also misrank two forms, as r²SCAN puts rutile above anatase, and hcp Co above bcc.", "Pr is calculated as trivalent, with its 4f electrons held in the core, so their moment and levels are left out. Its PAW file is pslibrary's, regenerated with an added f projector that was set by agreement with VASP."], "caution": "Some of these results are doubtful; see the notes after them.", "values": {"sites": {"Pr": {"Vzz_1e21_V_per_m2": null}, "Ni": {"Vzz_1e21_V_per_m2": 1.37, "asymmetry": 0.0, "isotope": "61Ni", "quadrupole_coupling_size_MHz": 5.35, "highest_NQR_line_MHz": 2.67}, "As": {"Vzz_1e21_V_per_m2": 15.2, "asymmetry": 0.0, "Vzz_axis": "along c", "isotope": "75As", "quadrupole_coupling_size_MHz": 115, "highest_NQR_line_MHz": 57.3}}}, "structure": {"cell": {"a": 4.099, "c": 10.04}, "sites": [["Pr", "2a", 0, 0, 0], ["Ni", "4d", 0, 0.5, 0.25], ["As", "4e", 0, 0, 0.365]], "relaxed_in": "r²SCAN", "starting_structure": "a calculated one from the Materials Project"}, "ground_state": {"method": "r²SCAN", "program": "our DFT code", "energy_above_hull_meV_per_atom": 22, "magnetic_order_without_4f_moments": "none"}, "notes_on_the_results": {"notes": ["In 10²¹ V/m², Vzz comes out as −1.63 (asymmetry 0.00) at Pr. That isn't given as a value, since the 4f electrons are frozen as a round shell, which leaves out their own gradient.", "By Löwdin's projections, As's p orbital along the axis of Vzz holds 1.11 electrons, and the two across it 1.34 each on average. These counts move charge from anions to cations, so they compare only between sites with like neighbours, and to about 0.03 electron. In our tests such counts followed large changes of a gradient, but not always those of about 10%.", "At Ni, a coarser mesh of k-points may change the gradient by up to a quarter, or by 0.04 × 10²¹ V/m² where it is small.", "The remaining notes are on the crystal's structure and ground state.", "The crystal lies 22 meV per atom above another structure of this formula, one from the Materials Project in space group P4/nmm."]}, "run_times": {"this_property": ["Our DFT code, r²SCAN single point with electric field gradients, 2 runs (5 atoms): 22 s (2,304 k-points) and 34 s (4,608 k-points) on 4 vCPUs (AMD EPYC).", "Our DFT code, r²SCAN single point (5 atoms, 1,125 k-points): 15 s on 4 vCPUs (AMD EPYC).", "Together these used 4.7 vCPU-minutes."]}}